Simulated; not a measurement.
{"material": "amorphous Ni₇₀W₂₁P₉", "family": "amorphous metals", "design": {"base": "Ni", "second": "P", "second_percent": 9, "third": "W", "third_percent": 21, "fourth": null, "fourth_percent": 0}, "nominal_atomic_percent": {"Ni": 70.0, "P": 9.0, "W": 21.0}, "method": "One cell of this glass, which learned potentials quenched from the melt and DFT then relaxed. One cell's values scatter about the glass's. So fast a quench leaves more disorder than a real glass has, and the composition may really crystallise or unmix. VASP then calculated the cells in r²SCAN at one k-point, with collinear spin from a ferromagnetic start. A cell counts as relaxed if no force is over 0.15 eV/Å. For the moduli, our DFT code relaxed the atoms of this cell further, to a tolerance of 0.01 eV/Å, in r²SCAN at one k-point, at VASP's volume and with spin treated as in VASP. No atom moved by more than 0.05 Å. Our DFT code then relaxed the atoms again under each of six strains, at ±1%. A cell gives no moduli if an atom then moves by over 0.15 Å. One k-point is coarse for a metal, so a finer mesh could move the moduli either way. The moduli are Voigt's averages, an upper bound. Neighbours are counted within the mean of their solid-angle shells (but within 0.4 Å of the sum of their covalent radii for a pair of B or P with B, Si, P or Ge), and their means are over the atoms. The mean bond length averages each kind of bond's median. The formation energy is from the elements' crystals and molecules, whose runs had their own cutoff and k-meshes, with no correction.", "check_against_measurements": {"summary": "Against measurements on amorphous metals, this method's mean error, and its root-mean-square error in a change, were: density 3% high and 9% (31 cases); Young's modulus 9% low and 17% (58 cases, and 2 with no value). Over amorphous materials of all sorts, they were 1% high and 2% for 50 bond lengths, and 1% high and 13% for 53 coordination numbers. No formation energy or thermal conductivity was compared. Magnetisations were compared almost only for alloys rich in Fe, Co and Ni. The spins start parallel, so a dilute alloy can keep a moment here and really be no ferromagnet, as Co₄₅Y₅₅ did, with 0.12 T. Moduli for which DFT relaxed the atoms under strain, as here, weren't compared with measurements. In those that were, a learned potential proposed how the atoms shift, which relaxes them less fully, and so gives stiffer values. So this record's method is probably further below measured moduli, on average, than that comparison shows.", "properties": {"density": {"bar": "missed, with an error in a change of 9%, against a bar of 5.5% and 80% for predicting no change", "least_change_taken_as_resolved": "10%"}, "Young's modulus": {"bar": "unchecked", "least_change_taken_as_resolved": "22%"}}}, "atoms_in_the_cell": {"Ni": 69, "P": 8, "W": 21}, "density_g_per_cm3": 11.761, "youngs_modulus_gpa": 149.064, "mean_coordination": 12.122, "mean_bond_length_angstrom": 2.536, "formation_energy_ev_per_atom": -0.004, "bulk_modulus_gpa": 238.663, "shear_modulus_gpa": 53.393, "failures": [], "structure_from_the_learned_potential": {"cubic_cell_side_angstrom": 10.493, "positions_angstrom": {"Ni": [[1.887, 1.263, 3.611], [6.347, 7.327, 2.672], [3.331, 7.343, 5.899], [8.146, 6.602, 1.121], [5.722, 7.503, 5.032], [6.782, 9.52, 0.84], [7.689, 3.171, 8.91], [8.661, 8.485, 10.318], [7.638, 0.934, 2.328], [5.841, 3.279, 5.241], [9.09, 0.226, 0.614], [4.582, 1.178, 5.865], [7.924, 0.836, 7.486], [4.171, 4.594, 8.437], [1.889, 5.459, 0.973], [5.863, 2.801, 2.79], [10.091, 7.247, 7.941], [2.581, 10.008, 0.042], [3.327, 10.348, 7.925], [7.875, 8.144, 4.587], [8.968, 6.507, 3.348], [1.268, 3.501, 7.554], [9.572, 1.903, 9.26], [2.773, 3.549, 10.249], [5.628, 6.71, 8.434], [2.376, 7.735, 0.628], [0.499, 0.021, 5.062], [10.25, 8.521, 4.074], [4.033, 8.369, 3.785], [3.544, 3.717, 6.212], [3.249, 1.656, 1.645], [3.414, 2.331, 8.061], [0.674, 5.595, 3.992], [6.992, 4.979, 7.622], [1.71, 5.643, 8.893], [3.078, 5.377, 4.337], [3.979, 5.979, 10.38], [7.976, 3.106, 6.488], [0.375, 9.117, 0.683], [7.997, 6.556, 9.132], [1.594, 3.521, 4.925], [0.658, 7.269, 2.229], [1.03, 8.155, 6.124], [4.132, 0.333, 3.494], [7.411, 7.215, 6.819], [7.894, 2.756, 4.046], [9.981, 4.12, 5.69], [9.587, 6.606, 5.717], [10.11, 5.097, 1.728], [6.172, 4.848, 9.99], [5.476, 0.915, 1.404], [10.243, 2.199, 4.089], [6.278, 9.612, 3.362], [2.124, 1.562, 6.156], [10.21, 0.162, 2.711], [5.065, 2.582, 9.959], [5.381, 5.105, 3.658], [4.013, 4.117, 1.748], [6.969, 2.949, 0.767], [1.337, 1.232, 8.729], [6.075, 7.395, 0.178], [7.507, 4.691, 2.43], [4.881, 8.625, 7.118], [4.93, 0.015, 9.781], [4.116, 8.325, 9.466], [6.617, 9.77, 5.914], [3.825, 6.592, 2.234], [8.595, 4.585, 10.466], [2.877, 9.8, 5.372]], "P": [[3.215, 1.441, 9.963], [6.126, 1.146, 4.258], [3.457, 6.728, 8.048], [1.301, 10.176, 7.048], [5.667, 5.601, 1.465], [9.448, 4.227, 3.583], [5.598, 0.251, 7.636], [1.957, 7.503, 4.149]], "W": [[7.047, 8.944, 8.572], [1.984, 9.498, 2.628], [0.896, 1.355, 0.806], [0.41, 3.836, 10.113], [7.192, 0.964, 9.869], [1.636, 8.396, 8.784], [10.376, 6.713, 10.363], [4.463, 9.014, 1.485], [9.239, 2.617, 1.588], [8.592, 8.8, 2.306], [5.053, 5.584, 6.208], [9.151, 9.1, 6.513], [9.902, 9.988, 8.86], [1.451, 5.682, 6.414], [10.086, 1.76, 6.688], [9.533, 4.798, 8.011], [8.529, 0.332, 4.622], [5.736, 2.775, 7.59], [3.747, 2.85, 3.926], [1.495, 3.484, 2.39], [7.515, 5.276, 5.064]]}}, "structure_relaxed_by_dft": {"cubic_cell_side_angstrom": 10.483, "positions_angstrom": {"Ni": [[1.891, 1.237, 3.582], [6.332, 7.302, 2.699], [3.354, 7.343, 5.85], [8.122, 6.617, 1.13], [5.747, 7.51, 5.048], [6.791, 9.458, 0.816], [7.675, 3.159, 8.932], [8.661, 8.488, 10.274], [7.677, 0.926, 2.359], [5.84, 3.27, 5.227], [9.088, 0.215, 0.628], [4.557, 1.177, 5.904], [7.922, 0.85, 7.534], [4.068, 4.607, 8.414], [1.884, 5.482, 0.982], [5.872, 2.771, 2.795], [10.062, 7.264, 7.945], [2.561, 10.008, 0.019], [3.289, 10.325, 7.891], [7.894, 8.143, 4.587], [8.966, 6.493, 3.358], [1.294, 3.537, 7.526], [9.551, 1.908, 9.282], [2.766, 3.541, 10.286], [5.6, 6.697, 8.4], [2.365, 7.718, 0.605], [0.508, 0.011, 5.054], [10.261, 8.491, 4.08], [4.074, 8.346, 3.772], [3.525, 3.714, 6.176], [3.313, 1.643, 1.644], [3.411, 2.327, 8.036], [0.662, 5.587, 3.962], [7.025, 4.999, 7.627], [1.668, 5.688, 8.86], [3.069, 5.377, 4.235], [3.944, 5.958, 10.339], [8.001, 3.106, 6.518], [0.399, 9.107, 0.624], [7.972, 6.569, 9.131], [1.598, 3.512, 4.882], [0.615, 7.282, 2.195], [1.052, 8.16, 6.131], [4.135, 0.295, 3.534], [7.438, 7.226, 6.825], [7.895, 2.739, 4.095], [9.998, 4.113, 5.689], [9.62, 6.604, 5.727], [10.093, 5.095, 1.72], [6.113, 4.831, 9.903], [5.531, 0.876, 1.423], [10.239, 2.171, 4.111], [6.299, 9.614, 3.341], [2.117, 1.534, 6.121], [10.207, 0.134, 2.724], [5.05, 2.563, 9.95], [5.399, 5.104, 3.645], [3.954, 4.142, 1.824], [6.922, 2.998, 0.76], [1.329, 1.296, 8.756], [6.019, 7.345, 0.19], [7.519, 4.673, 2.454], [4.829, 8.64, 7.129], [4.905, 0.011, 9.762], [4.108, 8.317, 9.468], [6.595, 9.734, 5.944], [3.896, 6.607, 2.166], [8.54, 4.593, 10.464], [2.877, 9.761, 5.371]], "P": [[3.192, 1.448, 9.944], [6.121, 1.123, 4.314], [3.43, 6.744, 7.985], [1.235, 10.178, 7.085], [5.702, 5.523, 1.44], [9.46, 4.179, 3.571], [5.629, 0.321, 7.653], [1.974, 7.48, 4.121]], "W": [[6.991, 8.938, 8.577], [2.0, 9.463, 2.61], [0.894, 1.362, 0.861], [0.399, 3.866, 10.08], [7.172, 0.964, 9.887], [1.625, 8.384, 8.775], [10.312, 6.659, 10.358], [4.449, 9.044, 1.487], [9.239, 2.636, 1.532], [8.593, 8.794, 2.316], [5.069, 5.558, 6.163], [9.144, 9.123, 6.517], [9.912, 9.992, 8.858], [1.517, 5.679, 6.361], [10.08, 1.727, 6.696], [9.54, 4.824, 8.003], [8.508, 0.318, 4.654], [5.718, 2.856, 7.592], [3.756, 2.804, 3.929], [1.484, 3.483, 2.355], [7.51, 5.273, 5.078]]}}, "run_times": ["tight r²SCAN relaxation in our DFT code, 6 runs (98 to 102 atoms): 30 to 176 s each on 16 vCPUs (AMD EPYC, Intel Xeon).", "r²SCAN relaxations in our DFT code at a strain of each sign, 31 runs (98 to 102 atoms): 49 to 387 s each on 16 vCPUs (AMD EPYC, Intel Xeon)."]}